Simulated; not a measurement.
{"formula": "Ac2FeRhO6", "space_group": "P2_1/c", "property": "effective masses", "method": {"name": "r²SCAN+U without spin–orbit coupling or phonons, as the bare bands' conductivity masses, averaged over each edge's carriers at 300 K", "program": "The DFT code and BoltzTraP2 26.3.1"}, "notes": ["A carrier's mass is the harmonic mean over directions.", "The distance to the next band is the least at one k-point, among the states within 0.1 eV of the edge.", "Spin–orbit coupling on its heavy atoms can change the masses markedly.", "The moments are held in their order, which a real crystal may have lost at 300 K. Another order, even of nearly the same energy, can halve or double a heavy mass.", "These masses can depend strongly on the U, and with the same U two codes differed by a quarter in one of our tests. Real carriers in such a crystal may hop as small polarons, which are left out.", "The remaining notes are on the crystal's structure and ground state.", "In our tests on oxides, the gap in r²SCAN with a U missed measured ones by 0.5 eV on average, and was about as often too wide as too narrow.", "r²SCAN+U can choose the wrong magnetic order, or give one to a crystal that really has none."], "caution": "Some of these results are doubtful; see the notes after them.", "structure": {"cell": {"a": 5.704, "b": 5.633, "c": 9.811, "beta": 125.5}, "sites": [["Fe", "2a", 0, 0, 0], ["Rh", "2d", 0.5, 0, 0.5], ["Ac", "4e", 0.247, 0.0174, 0.7504], ["O", "4e", 0.1938, 0.2311, 0.4673], ["O", "4e", 0.2346, 0.7272, 0.4673], ["O", "4e", 0.3078, 0.0047, 0.2472]], "relaxed_in": "r²SCAN+U (U = 2.5 eV on Fe)", "starting_structure": "a calculated one from the Alexandria database"}, "values": {"electron_mass_mₑ": 1.9, "electron_masses_by_direction_mₑ": {"at 13° from the normal to the bc plane": 1.6, "along b": 2.0, "at 13° from c": 2.3}, "electron_density_of_states_mass_mₑ": 3.3, "effective_density_of_conduction_states_at_300_K_per_cm3": 1.5e+20, "distance_to_the_next_conduction_band_of_its_spin_eV": 0.0, "hole_mass_mₑ": 3.5, "hole_masses_by_direction_mₑ": {"along b": 2.8, "at 9° from a": 3.5, "at 9° from the normal to the ab plane": 4.8}, "hole_density_of_states_mass_mₑ": 5.6, "effective_density_of_valence_states_at_300_K_per_cm3": 3.3e+20, "distance_to_the_next_valence_band_of_its_spin_eV": 0.0}, "ground_state": {"method": "r²SCAN+U", "program": "dft", "energy_above_hull_meV_per_atom": 0, "magnetic_order": "antiferromagnetic"}, "notes_on_the_results": {"notes": ["The gap of these bands, 1.48 eV, is well under HSE06's, 2.80, but HSE06 can overstate the gaps of such compounds, so either may be the nearer.", "The magnetic cell is twice as large as the crystal's primitive cell. That folds the bands, so the next band can be the same one, brought from another wavevector."], "on_the_method": {"known_error": "We have no test on magnets or on bands as narrow as its holes', whose masses depend strongly on the functional and the U, and whose real carriers often hop as small polarons."}}, "run_times": {"this_property": ["r²SCAN+U single point with band energies, 8 runs (40 atoms, 80 k-points, spin-polarised): from 99 s (bands at 1 k-point) to 10 min (bands at 277 k-points) on 16 vCPUs, summing to 58 min.", "BoltzTraP2, band interpolation and Boltzmann transport (40 atoms, 36 bands, 528 irreducible k-points): 11 s on 4 vCPUs (AMD EPYC).", "Together these used 16 vCPU-hours."]}}